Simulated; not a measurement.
{"formula": "Ba2CuPtO6", "space_group": "P-3m1", "property": "magnetic moments under pressure", "method": {"name": "r²SCAN, from cells of slightly less and more volume with the shape and atoms relaxed, at 0 K", "program": "dft", "known_error": "In our tests of r²SCAN on three strongly magnetic metals, the net moment's fall with pressure was within 12% of the measured one in two of them, but three times too small in YFe₂, and in 29 crystals whose d ln m/d ln V was 1 or more, another meta-GGA found no magnetic order in half, and typically differed by a factor of two in the rest."}, "notes": ["The values leave out spin–orbit coupling.", "The remaining notes are on the crystal's structure and ground state.", "Without a U, r²SCAN can turn an insulating oxide or halide with moments into a metal.", "r²SCAN can give a metal moments that are too large, or that the real one lacks, and can choose the wrong order."], "caution": "Some of these results are doubtful; see the notes after them.", "structure": {"cell": {"a": 5.699, "c": 5.111}, "sites": [["Ba", "2d", "1/3", "2/3", 0.234], ["Cu", "1a", 0, 0, 0], ["Pt", "1b", 0, 0, 0.5], ["O", "6i", 0.1536, 0.8464, 0.7543]], "relaxed_in": "r²SCAN", "starting_structure": "a calculated one from the Alexandria database"}, "values": {"log_moment_slope_with_log_volume": null, "hydrostatic_bulk_modulus_GPa": null}, "ground_state": {"method": "r²SCAN", "program": "dft", "energy_above_hull_meV_per_atom": 58, "magnetic_order": "antiferromagnetic", "kind_of_order_is_decided_in_this_method": false}, "notes_on_the_results": {"notes": ["Under pressure the cell has a strain that costs next to nothing, so no slope is given.", "Its elastic constants didn't settle whether the structure is mechanically stable, and these results are for it with its symmetry kept.", "The remaining notes are on the crystal's structure and ground state.", "The magnetic order is undecided, since the lowest states are too close to rank with confidence.", "Spin–orbit coupling takes the ground state's density of states at the Fermi level from 0.31 to 0.42 per eV per atom."]}, "run_times": {"this_property": ["r²SCAN relaxation in a fixed cell, 5 runs (20 atoms, 300 k-points, spin-polarised): from 39 s (4 steps) to 2.4 min (5 steps) on 16 vCPUs, summing to 6.7 min."]}}